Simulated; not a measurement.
{"formula": "Mg3ReH7", "space_group": "P6_3/mmc", "property": "elastic stiffness", "method": {"name": "r²SCAN, from the stresses under strains of about 1% with the atoms relaxed, at 0 K", "program": "dft", "known_error": "In our tests of r²SCAN on semiconductors and insulators without moments, the bulk modulus was typically 6% from the measured one (167 crystals), and the shear modulus 4%, mostly too high (57)."}, "notes": ["The constants are the independent ones, in Voigt's notation, with x along a and y in the plane of a and b.", "The first three moduli are a polycrystal's, as Hill's means of Reuss's and Voigt's bounds, and they give the sound speeds and the Debye temperature. The hydrostatic bulk modulus is a single crystal's, in the limit of zero pressure. The minimum conductivity is Cahill's estimate of what vibrations alone would carry in the same solid fully disordered, at high temperature, and isn't the crystal's.", "An elastically stable crystal can still have unstable vibrations.", "The values leave out spin–orbit coupling.", "The remaining notes are on the crystal's structure and ground state.", "The gap in r²SCAN is typically 20 to 30% too narrow, by our tests."], "structure": {"cell": {"a": 4.822, "c": 10.553}, "sites": [["Mg", "2b", 0, 0, 0.25], ["Mg", "4f", "1/3", "2/3", 0.0686], ["Re", "2a", 0, 0, 0], ["H", "2c", "1/3", "2/3", 0.25], ["H", "12k", 0.1685, 0.337, 0.5981]], "relaxed_in": "r²SCAN", "starting_structure": "a calculated one from the Materials Project"}, "values": {"bulk_modulus_GPa": 67.6, "shear_modulus_GPa": 49.8, "young_modulus_GPa": 120, "poisson_ratio": 0.2, "elastically_stable": true, "elastic_constants_GPa": {"C11": 124, "C12": 26.6, "C13": 32.6, "C33": 191, "C44": 44.3}, "density_g_per_cm3": 4.16, "hydrostatic_bulk_modulus_GPa": 66.1, "bulk_modulus_bounds_GPa": [66.1, 69.1], "shear_modulus_bounds_GPa": [49.1, 50.5], "universal_anisotropy_index": 0.19, "bulk_over_shear_modulus": 1.36, "young_moduli_along_x_y_z_GPa": [114, 114, 177], "linear_compressibilities_along_x_y_z_per_TPa": [5.97, 5.97, 3.19], "longitudinal_sound_speed_km_per_s": 5.68, "transverse_sound_speed_km_per_s": 3.46, "mean_sound_speed_km_per_s": 3.82, "debye_temperature_K": 534, "minimum_lattice_thermal_conductivity_W_per_m_K": 1.5}, "ground_state": {"method": "r²SCAN", "program": "dft", "energy_above_hull_meV_per_atom": 0, "magnetic_order": "none"}, "run_times": {"this_property": ["r²SCAN relaxation in a fixed cell for the elastic constants, 5 runs (22 atoms, 108 k-points): from 5 s (1 step) to 12 s (4 steps) on 16 vCPUs (AMD EPYC), summing to 42 s."]}}